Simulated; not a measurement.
{"formula": "HoMoB4", "space_group": "Pbam", "property": "electric field gradients and quadrupole couplings", "method": {"name": "r²SCAN", "program": "our DFT code", "known_error": "In our tests on 74 crystals, 83 quadrupole couplings of various elements lay typically 10% from the measured ones, and within 25% four times in five, though small ones can be far off."}, "notes": ["The gradients are for atoms at rest. Vzz is the tensor's principal value of largest size. A coupling is the size of eQVzz/h, for the isotope's tabulated quadrupole moment Q (Stone, IAEA, INDC(NDS)-0833, 2021). A site's number counts its element's sites in the structure's order.", "Any hyperfine field from the 4f moments of Ho is left out.", "The remaining notes are on the crystal's structure and ground state.", "Ho is calculated as trivalent, with its 4f electrons held in the core, so their moment and levels are left out. Its PAW file is pslibrary's, regenerated with an added f projector that was set by agreement with VASP.", "In an intermetallic compound, boride, carbide or silicide of a transition metal, the gap in r²SCAN can be too wide as well as too narrow."], "values": {"sites": {"Ho": {"Vzz_1e21_V_per_m2": null}, "Mo": {"Vzz_1e21_V_per_m2": -2.98, "asymmetry": 0.4, "isotope": "95Mo", "quadrupole_coupling_size_MHz": 1.59, "highest_NQR_line_MHz": 0.462}, "B1": {"Vzz_1e21_V_per_m2": -0.73, "asymmetry": 0.47, "Vzz_axis": "at 43° to its shortest bond (to B)", "isotope": "11B", "quadrupole_coupling_size_MHz": 0.72, "highest_NQR_line_MHz": 0.373}, "B2": {"Vzz_1e21_V_per_m2": -0.25, "asymmetry": 0.48, "Vzz_axis": "towards a neighbouring B", "isotope": "11B", "quadrupole_coupling_size_MHz": 0.241, "highest_NQR_line_MHz": 0.125}, "B3": {"Vzz_1e21_V_per_m2": -0.77, "asymmetry": 0.32, "Vzz_axis": "towards a neighbouring B", "isotope": "11B", "quadrupole_coupling_size_MHz": 0.757, "highest_NQR_line_MHz": 0.385}, "B4": {"Vzz_1e21_V_per_m2": 0.71, "asymmetry": 0.74, "Vzz_axis": "at 89° to its shortest bond (to B)", "isotope": "11B", "quadrupole_coupling_size_MHz": 0.697, "highest_NQR_line_MHz": 0.379}}}, "structure": {"cell": {"a": 6.003, "b": 11.597, "c": 3.609}, "sites": [["Ho", "4g", 0.1274, 0.1494, 0], ["Mo", "4g", 0.129, 0.4168, 0], ["B", "4h", 0.0238, 0.6937, 0.5], ["B", "4h", 0.1142, 0.5476, 0.5], ["B", "4h", 0.1333, 0.9682, 0.5], ["B", "4h", 0.2132, 0.8139, 0.5]], "relaxed_in": "r²SCAN", "starting_structure": "a calculated one from the Materials Project"}, "ground_state": {"method": "r²SCAN", "program": "our DFT code", "energy_above_hull_meV_per_atom": 0, "magnetic_order_without_4f_moments": "none"}, "notes_on_the_results": {"notes": ["In 10²¹ V/m², Vzz comes out as −8.43 (asymmetry 0.48) at Ho. That isn't given as a value, since the 4f electrons are frozen as a round shell, which leaves out their own gradient.", "By Löwdin's projections, B1's p orbital along the axis of Vzz holds 0.89 electrons, and the two across it 0.84 each on average; B3's p orbital along the axis of Vzz holds 0.89 electrons, and the two across it 0.84 each on average; B4's p orbital along the axis of Vzz holds 0.78 electrons, and the two across it 0.90 each on average. These counts move charge from anions to cations, so they compare only between sites with like neighbours, and to about 0.03 electron. In our tests an imbalance of under 0.2 electron followed the gradient poorly."]}, "run_times": {"this_property": ["Our DFT code, r²SCAN single point with electric field gradients (24 atoms, 162 k-points): 16 s on 4 vCPUs (AMD EPYC).", "Our DFT code, r²SCAN single point (24 atoms, 162 k-points): 42 s on 4 vCPUs (AMD EPYC).", "Together these used 3.9 vCPU-minutes."]}}